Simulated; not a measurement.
{"material": "amorphous SiO₂/largely crystalline HfO₂ with an oxide layer of W", "family": "dipole layers between amorphous silica and largely crystalline hafnia", "design": {"dopant": "W", "codopant": null, "share": 50}, "added_cations_1e14_per_cm2": {"W": 7.26}, "method": "Learned potentials made this structure. NEP89 quenched the two films, and PET-MAD relaxed them, and then, with every mass set to 25 u, melted the middle of the stack at 5000 K, held it at 3200 K for 4.5 ps, cooled it to 1400 K in 9 ps and then to 100 K, and relaxed it. r²SCAN at 500 eV (PAW, Γ point, dipole correction) then relaxed it for up to 12 steps, towards 0.12 eV/Å. Atoms tagged 0 stayed where the potentials put them, and those tagged 2 moved as one body. The undoped stacks' and crystalline oxides' values were calculated beforehand in the DFT code, with the same PAW files. A threshold shift is the vacuum step of a blank, which is the same stack with a layer of HfO₂, less this stack's.", "check_against_measurements": "This method missed its check: for six elements, differences between mean shifts were 0.32 V off, where 0.25 was allowed and predicting no change gives 0.44. That supports a large change's direction, and not its size. The other quantities are unchecked. No measured shift was compared for W.", "limits": "There is no silicon channel, gate metal or fixed charge, and the layer was put at the interface by hand. The potentials have no explicit long-range electrostatics. PET-MAD's energies favour large dipoles more than r²SCAN's do, so it probably exaggerates differences between layers. The slab's free faces can set its gap. The melt's height is fixed by an assumed volume for each oxide, which the added thickness mostly repeats.", "note": "This is one small glass. Its step scatters from glass to glass by 0.6 to 1.2 V, depending on the layer, so only the mean of many is a prediction. A state's shares are as the DFT code divides it among the atoms, and another division would give other shares.", "zero_of_the_shifts": "The blank only adds HfO₂ to HfO₂, which should shift nothing, yet its vacuum step lies 0.26 ± 0.05 V from that of the stack with no layer, for an unknown cause. So the zero of these shifts is unsure by about that much, and those from the blank were mostly more negative than the measured ones. This layer's mean shift is negative from the blank and positive from the stack with no layer, so the calculation doesn't show which way it moves a threshold.", "threshold_shift_of_all_cells_V": {"mean": -0.239, "standard_error": 0.08, "cells": 127, "mean_from_the_stack_with_no_layer": 0.022}, "r2SCAN": {"vacuum_step_hafnia_less_silica_eV": -1.259, "slab_gap_eV": 2.777, "highest_filled_state_shares": {"O": 0.95, "Si": 0.0, "Hf": 0.05, "W": 0.0}, "lowest_empty_state_shares": {"O": 0.36, "Si": 0.0, "Hf": 0.03, "W": 0.6}, "threshold_shift_V": -0.385, "largest_force_left_eV_per_angstrom": 0.306, "dopants": {"W": {"effective_coordination_number": 4.57, "oxygen_bond_angstrom": 1.835, "share_of_its_oxygens_on_Si": 0.18, "share_of_its_oxygens_on_Hf": 0.45}}, "Si_O_Si_bridges": 45, "oxygens_on_one_Si": 6, "O_O_bonds": 0}, "structure_from_the_learned_potentials": {"cell_angstrom": [10.5, 10.5, 31.0], "elements": "O Si Si O O Si Si O O Si O O Si O O O O O Si O O O O O O O O O Si O O Si O O O Si Si O O O Si O O O Si O O Si O O Si Si Si O Si O O O O Si O O Si Si Si O Si Si O O O O O O Hf O Hf Hf O O O O Hf Hf O Hf O O O O O O Hf Hf O O Hf Hf O O Hf O O Hf Hf O O O O Hf Hf O O Hf O O Hf O O O O O Hf O O Hf O Hf O Hf O O O O Hf O O O Hf O O O O Hf O O W O O O O O O W W O W O O O O O O W O O O O O O W W O O W O", "tags": "01110100000101101000111101010101000000001111011110100011100101011101100111221122212122111222121122112212222111121121112212121211122222121122112111111111111111111111111111111111", "positions_angstrom": [[0.079, 10.281, 7.849], [9.079, 4.025, 13.017], [7.884, 5.053, 10.442], [1.323, 3.627, 10.015], [1.404, 2.57, 7.646], [6.927, 3.265, 9.266], [5.028, 10.358, 7.214], [2.867, 2.865, 5.535], [10.083, 4.404, 7.869], [9.795, 4.608, 6.258], [2.537, 8.238, 8.618], [6.197, 2.042, 10.012], [1.362, 2.436, 6.024], [8.502, 8.57, 11.591], [5.083, 10.468, 11.236], [9.0, 10.304, 5.69], [8.369, 6.518, 9.94], [5.268, 10.115, 8.793], [1.043, 3.939, 8.445], [8.203, 4.44, 5.906], [8.594, 9.109, 9.085], [6.379, 4.718, 9.853], [1.253, 1.624, 11.627], [0.375, 8.844, 10.399], [4.459, 1.349, 6.91], [10.143, 10.356, 12.499], [0.972, 0.906, 5.634], [3.944, 8.215, 10.647], [0.024, 10.211, 6.212], [10.43, 4.954, 13.083], [4.045, 9.175, 6.681], [4.973, 1.559, 10.94], [6.815, 3.069, 7.69], [0.403, 8.743, 5.691], [2.076, 5.134, 8.051], [9.358, 0.05, 8.902], [3.682, 5.298, 8.272], [0.218, 3.483, 5.497], [10.279, 6.094, 5.808], [7.656, 1.917, 5.571], [3.27, 6.736, 10.809], [0.002, 7.682, 12.851], [8.072, 4.854, 12.031], [5.181, 2.226, 12.429], [0.621, 7.326, 6.431], [3.902, 5.578, 9.863], [2.596, 2.226, 14.539], [5.122, 9.233, 10.185], [6.369, 8.218, 10.184], [2.228, 7.192, 6.22], [10.066, 8.862, 11.867], [4.264, 2.882, 6.381], [7.805, 0.562, 6.435], [8.265, 0.832, 7.98], [10.185, 1.285, 11.71], [3.531, 2.031, 10.355], [8.458, 3.642, 9.774], [6.435, 10.212, 6.431], [4.238, 3.925, 7.639], [0.052, 6.406, 13.839], [4.31, 6.599, 7.519], [1.677, 6.736, 10.424], [3.308, 7.849, 7.229], [2.247, 2.778, 11.078], [1.118, 7.823, 9.333], [9.615, 0.946, 10.21], [7.058, 3.302, 6.119], [7.96, 8.091, 10.157], [3.423, 6.398, 12.391], [5.545, 3.432, 5.502], [0.199, 7.421, 8.015], [9.402, 2.513, 12.465], [9.964, 7.204, 21.949], [1.896, 7.104, 21.468], [4.327, 3.702, 23.977], [0.445, 3.705, 25.452], [6.074, 8.856, 21.352], [3.37, 7.237, 20.091], [5.742, 5.457, 23.494], [3.212, 5.452, 23.689], [2.886, 0.201, 25.5], [4.47, 5.387, 20.225], [6.99, 1.951, 25.078], [0.599, 5.52, 21.385], [8.464, 5.453, 23.689], [6.991, 8.951, 25.078], [2.596, 2.02, 20.052], [9.949, 3.714, 21.884], [7.118, 7.188, 21.214], [8.136, 7.201, 25.501], [5.696, 3.705, 25.449], [5.739, 1.955, 23.492], [10.226, 2.199, 17.724], [1.742, 8.95, 25.079], [7.246, 3.743, 21.772], [10.367, 2.415, 19.789], [1.741, 5.451, 25.08], [4.328, 7.202, 23.978], [8.382, 6.33, 17.416], [9.515, 6.351, 15.057], [1.741, 1.951, 25.077], [0.445, 0.205, 25.451], [2.09, 8.91, 19.822], [9.578, 3.702, 23.977], [9.577, 7.204, 23.978], [0.444, 7.207, 25.454], [0.49, 1.956, 23.494], [7.599, 1.954, 19.918], [1.795, 0.16, 21.595], [6.565, 3.157, 18.186], [6.166, 5.482, 21.357], [3.214, 8.951, 23.689], [9.394, 0.519, 18.238], [8.728, 3.812, 20.18], [8.136, 0.201, 25.5], [4.686, 8.865, 19.79], [8.601, 0.11, 19.964], [2.047, 3.754, 21.675], [2.886, 7.199, 25.502], [3.213, 1.954, 23.688], [7.128, 0.115, 21.593], [8.463, 8.953, 23.689], [3.266, 0.024, 20.167], [2.887, 3.701, 25.503], [1.488, 10.013, 14.955], [9.577, 0.203, 23.976], [7.015, 9.477, 19.304], [6.152, 1.969, 21.431], [4.587, 0.307, 21.687], [4.326, 0.203, 23.977], [5.694, 0.206, 25.45], [0.492, 5.457, 23.495], [8.463, 1.953, 23.688], [5.694, 7.205, 25.453], [0.616, 8.823, 21.336], [0.491, 8.955, 23.494], [2.056, 5.094, 19.751], [5.096, 2.624, 19.722], [6.992, 5.451, 25.079], [5.742, 8.955, 23.494], [4.607, 7.313, 21.843], [4.554, 3.537, 21.861], [8.137, 3.701, 25.502], [0.922, 2.0, 21.439], [2.906, 5.193, 15.916], [6.636, 4.388, 16.583], [9.752, 7.369, 18.156], [4.174, 7.52, 14.853], [1.577, 6.593, 14.374], [3.282, 6.68, 18.143], [8.592, 3.322, 18.018], [0.94, 3.971, 17.472], [6.455, 1.148, 17.548], [7.862, 5.481, 15.725], [3.356, 6.192, 14.248], [5.121, 2.261, 15.083], [2.334, 5.145, 17.641], [6.81, 6.501, 14.903], [5.693, 9.036, 16.726], [1.648, 1.192, 17.278], [9.841, 0.145, 21.608], [3.555, 3.9, 18.278], [4.585, 4.702, 14.085], [3.435, 3.732, 20.291], [6.934, 4.68, 19.509], [4.023, 0.276, 18.277], [9.757, 5.509, 19.879], [2.863, 3.551, 12.341], [10.284, 1.809, 15.581], [0.79, 6.542, 17.82], [1.44, 1.124, 15.514], [5.693, 10.087, 18.051], [9.773, 8.569, 16.97], [8.358, 4.083, 14.484], [4.192, 2.941, 13.816], [9.748, 8.557, 19.672]]}, "structure_after_r2SCAN": {"cell_angstrom": [10.5, 10.5, 31.0], "elements": "O Si Si O O Si Si O O Si O O Si O O O O O Si O O O O O O O O O Si O O Si O O O Si Si O O O Si O O O Si O O Si O O Si Si Si O Si O O O O Si O O Si Si Si O Si Si O O O O O O Hf O Hf Hf O O O O Hf Hf O Hf O O O O O O Hf Hf O O Hf Hf O O Hf O O Hf Hf O O O O Hf Hf O O Hf O O Hf O O O O O Hf O O Hf O Hf O Hf O O O O Hf O O O Hf O O O O Hf O O W O O O O O O W W O W O O O O O O W O O O O O O W W O O W O", "tags": "01110100000101101000111101010101000000001111011110100011100101011101100111221122212122111222121122112212222111121121112212121211122222121122112111111111111111111111111111111111", "positions_angstrom": [[0.079, 10.281, 7.849], [9.163, 3.98, 12.852], [7.854, 5.065, 10.418], [1.352, 3.654, 10.03], [1.404, 2.57, 7.646], [6.933, 3.261, 9.262], [5.028, 10.358, 7.214], [2.867, 2.865, 5.535], [10.083, 4.404, 7.869], [9.795, 4.608, 6.258], [2.537, 8.238, 8.618], [6.233, 2.027, 10.014], [1.362, 2.436, 6.024], [8.674, 8.442, 11.67], [5.018, 10.531, 11.248], [9.0, 10.304, 5.69], [8.303, 6.536, 9.915], [5.268, 10.115, 8.793], [1.043, 3.939, 8.445], [8.203, 4.44, 5.906], [8.602, 9.13, 9.164], [6.352, 4.697, 9.852], [1.335, 1.675, 11.668], [0.442, 8.857, 10.366], [4.459, 1.349, 6.91], [10.272, 10.324, 12.455], [0.972, 0.906, 5.634], [3.961, 8.253, 10.566], [0.024, 10.211, 6.212], [10.514, 4.898, 12.8], [4.045, 9.175, 6.681], [5.005, 1.625, 10.978], [6.815, 3.069, 7.69], [0.403, 8.743, 5.691], [2.076, 5.134, 8.051], [9.358, 0.05, 8.902], [3.682, 5.298, 8.272], [0.218, 3.483, 5.497], [10.279, 6.094, 5.808], [7.656, 1.917, 5.571], [3.289, 6.786, 10.74], [0.334, 7.64, 12.785], [8.075, 4.842, 11.994], [5.309, 2.241, 12.473], [0.621, 7.326, 6.431], [3.922, 5.589, 9.853], [3.097, 1.666, 14.243], [5.137, 9.296, 10.211], [6.425, 8.35, 10.372], [2.228, 7.192, 6.22], [10.235, 8.811, 11.872], [4.264, 2.882, 6.381], [7.805, 0.562, 6.435], [8.265, 0.832, 7.98], [10.285, 1.256, 11.671], [3.592, 2.19, 10.432], [8.459, 3.673, 9.735], [6.435, 10.212, 6.431], [4.238, 3.925, 7.639], [0.249, 6.276, 13.655], [4.31, 6.599, 7.519], [1.694, 6.72, 10.386], [3.308, 7.849, 7.229], [2.29, 2.894, 11.171], [1.13, 7.814, 9.312], [9.709, 0.947, 10.177], [7.058, 3.302, 6.119], [7.996, 8.109, 10.25], [3.481, 6.528, 12.322], [5.545, 3.432, 5.502], [0.199, 7.421, 8.015], [9.417, 2.463, 12.335], [10.694, 6.557, 21.489], [2.593, 6.409, 20.889], [5.054, 3.042, 23.519], [1.172, 3.045, 24.994], [6.782, 8.244, 20.874], [4.082, 6.638, 19.565], [6.469, 4.797, 23.036], [3.94, 4.792, 23.231], [3.614, -0.459, 25.042], [5.032, 4.726, 19.772], [7.717, 1.291, 24.62], [1.258, 4.847, 20.922], [9.191, 4.792, 23.232], [7.718, 8.291, 24.62], [3.167, 1.353, 19.558], [10.646, 3.02, 21.387], [7.791, 6.556, 20.732], [8.863, 6.54, 25.043], [6.423, 3.045, 24.992], [6.466, 1.295, 23.034], [10.628, 1.47, 17.192], [2.469, 8.29, 24.621], [7.916, 3.104, 21.339], [10.804, 1.501, 19.344], [2.468, 4.791, 24.622], [5.055, 6.542, 23.521], [8.803, 6.108, 17.235], [9.591, 6.292, 14.762], [2.468, 1.291, 24.62], [1.172, -0.455, 24.993], [2.781, 8.295, 19.345], [10.305, 3.042, 23.52], [10.304, 6.544, 23.52], [1.172, 6.546, 24.996], [1.218, 1.296, 23.036], [8.158, 1.337, 19.449], [2.524, -0.502, 21.168], [7.061, 2.63, 17.735], [6.784, 4.872, 20.901], [3.941, 8.291, 23.232], [9.785, -0.195, 17.654], [9.329, 3.162, 19.737], [8.864, -0.459, 25.042], [5.369, 8.234, 19.313], [9.312, -0.383, 19.549], [2.746, 3.049, 21.275], [3.613, 6.539, 25.044], [3.94, 1.294, 23.23], [7.866, -0.508, 21.176], [9.19, 8.293, 23.232], [3.949, -0.598, 19.69], [3.614, 3.041, 25.045], [1.99, 9.43, 14.298], [10.304, -0.457, 23.518], [7.66, 8.997, 18.87], [6.81, 1.328, 20.984], [5.303, -0.342, 21.202], [5.053, -0.457, 23.519], [6.422, -0.454, 24.992], [1.219, 4.796, 23.037], [9.19, 1.293, 23.23], [6.422, 6.545, 24.995], [1.341, 8.176, 20.897], [1.218, 8.295, 23.036], [2.582, 4.238, 19.276], [5.677, 1.96, 19.266], [7.719, 4.791, 24.621], [6.469, 8.295, 23.037], [5.317, 6.648, 21.358], [5.244, 2.891, 21.407], [8.864, 3.041, 25.044], [1.548, 1.289, 20.963], [3.275, 4.379, 15.37], [6.993, 4.199, 16.477], [10.422, 6.814, 17.793], [4.211, 7.212, 14.921], [1.708, 6.162, 14.362], [3.778, 5.918, 17.698], [9.107, 2.721, 17.554], [1.507, 3.123, 17.093], [7.072, 0.674, 16.984], [8.084, 5.349, 15.554], [3.523, 5.954, 14.059], [5.422, 2.508, 15.163], [2.824, 4.372, 17.219], [6.923, 6.306, 14.82], [6.456, 8.542, 16.241], [2.061, 0.366, 16.79], [10.576, -0.482, 21.21], [4.152, 3.226, 17.787], [4.972, 4.768, 13.683], [4.061, 3.052, 19.862], [7.528, 4.056, 19.125], [4.699, -0.342, 17.799], [10.363, 4.851, 19.473], [2.894, 3.655, 12.464], [10.757, 1.185, 15.086], [1.296, 5.714, 17.377], [1.914, 0.471, 15.027], [6.411, 9.598, 17.562], [10.657, 7.969, 16.594], [8.565, 3.936, 14.362], [4.408, 2.995, 13.874], [10.454, 8.005, 19.273]]}, "run_times": ["melt and quench of 2 cells with the learned potential PET-MAD, 64 runs (176 atoms): 2,266 to 5,828 s each on 4 vCPUs (AMD EPYC, Intel Xeon).", "r²SCAN relaxation, 126 runs (176 atoms): 113 to 816 s each on 16 vCPUs (AMD EPYC, Intel Xeon).", "HSE06 single point, 4 runs (176 atoms): 574 to 992 s each on 16 vCPUs (AMD EPYC, Intel Xeon).", "r²SCAN relaxation (176 atoms): 554 s on 16 vCPUs (AMD EPYC)."]}